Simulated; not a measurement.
{"formula": "SiB6", "space_group": "Pm-3m", "property": "the elastic constants, and the bulk, shear and Young's moduli", "method": {"name": "small strains, starting from the crystal as relaxed in vdW-DF2", "program": "VASP 6.6.1", "run_in": "vdW-DF2", "as_run": ["VASP strained the relaxed crystal, in vdW-DF2."], "in_general": "The cell is strained slightly along each independent direction, its atoms are relaxed, and the elastic constants are read from the stresses, in the ground state's own method and magnetic order. The moduli are Hill's means for a dense polycrystal at 0 K. They say how a perfect crystal gives at first, and nothing of when it yields or breaks. Our DFT code, VASP or ABINIT gives the forces and stresses, and our own scripts fit the constants to them. Outside our DFT code they also relax the atoms, and they correct VASP's stress for its cutoff."}, "notes": ["VASP strained the relaxed crystal, in vdW-DF2."], "caution": "Some of these results are doubtful; see the notes after them.", "structure": {"cell": {"a": 4.175}, "sites": [["Si", "1a", 0, 0, 0], ["B", "6f", 0.2006, 0.5, 0.5]], "relaxed_in": "vdW-DF2", "starting_structure": "a calculated one from the Materials Project"}, "values": {"bulk_modulus_in_GPa": 139, "shear_modulus_in_GPa": 38, "Young's_modulus_in_GPa": 105}, "notes_on_the_results": {"notes": ["Elastic constants in GPa (atoms relaxed under strains of about 2%): C₁₁ = 378, C₁₂ = 20.2, C₄₄ = 2.1.", "A polycrystal, by Hill's mean: bulk modulus 139 GPa, shear modulus 38.1 GPa, Young's modulus 105 GPa, Poisson's ratio 0.37. The crystal is so anisotropic that the mean is only a rough guide, since Reuss's and Voigt's bounds put the shear modulus between 3.4 and 72.8 GPa."], "on_the_method": {"caveats": ["This cubic structure comes from an early report, and calculations find it mechanically unstable. Real SiB₆ is a far larger, disordered orthorhombic crystal."]}}, "run_times": {"this_calculation": ["The learned potential PET-OMat, finite-difference Hessian to precondition DFT's relaxation, 2 runs (7 atoms): 10 to 11 s each on 4 vCPUs (AMD EPYC).", "VASP, vdW-DF2 relaxation in a fixed cell for the elastic constants, 2 runs (7 atoms, 16×16×16 k-mesh, 3 steps): 2.5 to 3.1 min each on 16 vCPUs.", "Together these used 91 vCPU-minutes."]}}